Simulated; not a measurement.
{"series": "The ions of Hf(NEt2)ₙ, in the gas", "what_changes": "the number of NEt2 ligands, n", "about": "These values are gathered from the members' own records, and the series may have further members that aren't given here. A pair of members is compared in the methods that have both. The methods disagree on it if two put it in opposite orders, each by more than any stated margin, and it's otherwise too close to tell if one is within that margin. Signs are counted likewise. A percentage is null where the mean size is within the margin. Agreement between methods doesn't show that they're right.", "quantities": [{"quantity": "the vertical ionisation energy, in eV", "methods_and_checks": ["Single points in PySCF, in a triple-zeta basis with diffuse functions (quadruple zeta for CCSD(T)), on ωB97X-D3(BJ) structures, with a shared spin–orbit shift and, unless the value is vertical, zero-point energy. A member may never have been made. The check that follows covers only the members that are marked as within it. On 24 measured vertical ionisation energies of transition metals' compounds (d⁰ and d¹⁰ halides and oxides, metallocenes and two carbonyls), ωB97M-V is off by a mean of 0.22 eV (2.3%), which passes the limit of 5% that was set beforehand, as do its trends."], "members": [{"member": "Hf(NEt2)", "note": "In the reference determinant of CCSD(T), Hf(NEt2)⁺ at the neutral's structure is a mixture of spins (⟨S²⟩ is 0.47, against 0.00 for a pure singlet), which makes CCSD(T) and B2GP-PLYP-D3(BJ) less sure.", "ωB97M-V": 5.91, "PBE0-D3(BJ)": 5.88, "r²SCAN-D4": 5.85, "B2GP-PLYP-D3(BJ)": 5.86, "CCSD(T)": 5.91}, {"member": "Hf(NEt2)2", "ωB97M-V": 6.02, "PBE0-D3(BJ)": 5.72, "r²SCAN-D4": 5.57, "B2GP-PLYP-D3(BJ)": 5.81}, {"member": "Hf(NEt2)3", "ωB97M-V": 5.16, "PBE0-D3(BJ)": 5.17, "r²SCAN-D4": 5.19, "B2GP-PLYP-D3(BJ)": 5.08}, {"member": "Hf(NEt2)4", "ωB97M-V": 7.21, "PBE0-D3(BJ)": 6.73, "r²SCAN-D4": 6.41, "B2GP-PLYP-D3(BJ)": 7.15}], "agreement": {"margin": 0.05, "all methods": {"on_each_member's_sign": {"agree": 4, "disagree": 0}, "on_each_pair's_order": {"agree": 5, "disagree": 1}}, "PBE0-D3(BJ) against ωB97M-V": {"on_each_member's_sign": {"agree": 4, "disagree": 0}, "on_each_pair's_order": {"agree": 5, "disagree": 1}, "mean_difference": -0.2, "mean_absolute_difference_as_percent_of_the_mean_size": 3.4, "mean_absolute_difference_in_changes_between_members_as_percent_of_their_mean_size": 27.8}, "r²SCAN-D4 against ωB97M-V": {"on_each_member's_sign": {"agree": 4, "disagree": 0}, "on_each_pair's_order": {"agree": 5, "disagree": 1}, "mean_difference": -0.32, "mean_absolute_difference_as_percent_of_the_mean_size": 5.5, "mean_absolute_difference_in_changes_between_members_as_percent_of_their_mean_size": 46.0}, "B2GP-PLYP-D3(BJ) against ωB97M-V": {"on_each_member's_sign": {"agree": 4, "disagree": 0}, "on_each_pair's_order": {"agree": 5, "disagree": 0, "too_close_to_tell": 1}, "mean_difference": -0.1, "mean_absolute_difference_as_percent_of_the_mean_size": 1.6, "mean_absolute_difference_in_changes_between_members_as_percent_of_their_mean_size": 8.0}}}, {"quantity": "the adiabatic ionisation energy, in eV", "methods_and_checks": ["Single points in PySCF, in a triple-zeta basis with diffuse functions (quadruple zeta for CCSD(T)), on ωB97X-D3(BJ) structures, with a shared spin–orbit shift and, unless the value is vertical, zero-point energy. A member may never have been made. Each ion has the lowest form that any start reached. Other isomers weren't searched for, and may lie lower. The check that follows covers only the members that are marked as within it. On 23 measured adiabatic ionisation energies of transition metals' compounds (small oxides, carbonyls, Cp compounds and three monofluorides), ωB97M-V is off by a mean of 0.22 eV (2.9%), which passes the limit of 5% that was set beforehand, as do its trends."], "members": [{"member": "Hf(NEt2)", "note": "In the reference determinant of CCSD(T), Hf(NEt2)⁺ is a mixture of spins (⟨S²⟩ is 0.47, against 0.00 for a pure singlet), which makes CCSD(T) less sure.", "ωB97M-V": 5.75, "PBE0-D3(BJ)": 5.72, "r²SCAN-D4": 5.7, "B2GP-PLYP-D3(BJ)": 5.66, "CCSD(T)": 5.82}, {"member": "Hf(NEt2)2", "note": "Hf(NEt2)2⁺ has 2 new Hf–C contacts at a bonding distance (2.66 Å). So this value isn't comparable with an intact ion's.", "ωB97M-V": 5.21, "PBE0-D3(BJ)": 4.95, "r²SCAN-D4": 4.72, "B2GP-PLYP-D3(BJ)": 5.13}, {"member": "Hf(NEt2)3", "note": "Hf(NEt2)3⁺ has 3 new Hf–C contacts at a bonding distance (2.68, 2.69, 2.73 Å). So this value isn't comparable with an intact ion's.", "ωB97M-V": 4.57, "PBE0-D3(BJ)": 4.6, "r²SCAN-D4": 4.62, "B2GP-PLYP-D3(BJ)": 4.54}, {"member": "Hf(NEt2)4", "ωB97M-V": 6.76, "PBE0-D3(BJ)": 6.56, "r²SCAN-D4": 6.41, "B2GP-PLYP-D3(BJ)": 6.71}], "agreement": {"margin": 0.05, "all methods": {"on_each_member's_sign": {"agree": 4, "disagree": 0}, "on_each_pair's_order": {"agree": 6, "disagree": 0}}, "PBE0-D3(BJ) against ωB97M-V": {"on_each_member's_sign": {"agree": 4, "disagree": 0}, "on_each_pair's_order": {"agree": 6, "disagree": 0}, "mean_difference": -0.115, "mean_absolute_difference_as_percent_of_the_mean_size": 2.3, "mean_absolute_difference_in_changes_between_members_as_percent_of_their_mean_size": 14.6}, "r²SCAN-D4 against ωB97M-V": {"on_each_member's_sign": {"agree": 4, "disagree": 0}, "on_each_pair's_order": {"agree": 6, "disagree": 0}, "mean_difference": -0.21, "mean_absolute_difference_as_percent_of_the_mean_size": 4.2, "mean_absolute_difference_in_changes_between_members_as_percent_of_their_mean_size": 27.0}, "B2GP-PLYP-D3(BJ) against ωB97M-V": {"on_each_member's_sign": {"agree": 4, "disagree": 0}, "on_each_pair's_order": {"agree": 6, "disagree": 0}, "mean_difference": -0.0625, "mean_absolute_difference_as_percent_of_the_mean_size": 1.1, "mean_absolute_difference_in_changes_between_members_as_percent_of_their_mean_size": 3.0}}}, {"quantity": "the adiabatic electron affinity, in eV", "methods_and_checks": ["Single points in PySCF, in a triple-zeta basis with diffuse functions (quadruple zeta for CCSD(T)), on ωB97X-D3(BJ) structures, with a shared spin–orbit shift and, unless the value is vertical, zero-point energy. A member may never have been made. Each ion has the lowest form that any start reached. Other isomers weren't searched for, and may lie lower. The check that follows covers only the members that are marked as within it. On 36 measured adiabatic electron affinities of transition metals' compounds (mostly oxides and carbonyls, with only two halides), ωB97M-V is off by a mean of 0.20 eV (9.8%), which passes the limit of 12% that was set beforehand, as do its trends."], "members": [{"member": "Hf(NEt2)", "note": "The lowest form found of Hf(NEt2)⁻ doesn't hold its electron in ωB97M-V."}, {"member": "Hf(NEt2)2", "note": "Hf(NEt2)2⁻ holds its electron so weakly that more diffuse functions might bind it markedly more. In the reference determinant of B2GP-PLYP-D3(BJ), Hf(NEt2)2⁻ is a mixture of spins (⟨S²⟩ is 0.90, against 0.75 for a pure doublet), which makes B2GP-PLYP-D3(BJ) less sure.", "ωB97M-V": 0.03, "PBE0-D3(BJ)": 0.18, "r²SCAN-D4": 0.37, "B2GP-PLYP-D3(BJ)": -0.03}, {"member": "Hf(NEt2)3", "note": "Hf(NEt2)3⁻ holds its electron so weakly that more diffuse functions might bind it markedly more.", "ωB97M-V": 0.06, "PBE0-D3(BJ)": 0.01, "r²SCAN-D4": -0.01, "B2GP-PLYP-D3(BJ)": 0.07}, {"member": "Hf(NEt2)4", "note": "No form of Hf(NEt2)4⁻ was found that holds its electron and lies less than 1 eV above Hf(NEt2)4, in ωB97X-D3(BJ) and without zero-point energy."}], "agreement": {"margin": 0.05, "all methods": {"on_each_member's_sign": {"agree": 0, "disagree": 0, "too_close_to_tell": 2}, "on_each_pair's_order": {"agree": 0, "disagree": 1}}, "PBE0-D3(BJ) against ωB97M-V": {"on_each_member's_sign": {"agree": 0, "disagree": 0, "too_close_to_tell": 2}, "on_each_pair's_order": {"agree": 0, "disagree": 0, "too_close_to_tell": 1}, "mean_difference": 0.05, "mean_absolute_difference_as_percent_of_the_mean_size": null, "mean_absolute_difference_in_changes_between_members_as_percent_of_their_mean_size": null}, "r²SCAN-D4 against ωB97M-V": {"on_each_member's_sign": {"agree": 0, "disagree": 0, "too_close_to_tell": 2}, "on_each_pair's_order": {"agree": 0, "disagree": 0, "too_close_to_tell": 1}, "mean_difference": 0.135, "mean_absolute_difference_as_percent_of_the_mean_size": null, "mean_absolute_difference_in_changes_between_members_as_percent_of_their_mean_size": null}, "B2GP-PLYP-D3(BJ) against ωB97M-V": {"on_each_member's_sign": {"agree": 1, "disagree": 0, "too_close_to_tell": 1}, "on_each_pair's_order": {"agree": 0, "disagree": 0, "too_close_to_tell": 1}, "mean_difference": -0.025, "mean_absolute_difference_as_percent_of_the_mean_size": null, "mean_absolute_difference_in_changes_between_members_as_percent_of_their_mean_size": null}}}, {"quantity": "the peak of the total cross section for ionisation by electrons, in Å²", "methods_and_checks": ["The binary-encounter-Bethe (BEB) model, on PySCF's Hartree–Fock orbitals with its threshold moved to DFT's ionisation energy, or on G₀W₀'s levels from ωB97X-D3(BJ). Both have core potentials beyond Ne. On 1 measured peak cross section of a transition metal's compound, BEB on Hartree–Fock's levels is off by 0.30 Å² (2.0%), but that is too few to judge."], "members": [{"member": "Hf(NEt2)", "BEB on Hartree–Fock's levels": 19.6, "BEB on G₀W₀'s levels": 21.6}, {"member": "Hf(NEt2)2", "BEB on Hartree–Fock's levels": 31.3, "BEB on G₀W₀'s levels": 35.7}, {"member": "Hf(NEt2)3", "BEB on Hartree–Fock's levels": 43.3, "BEB on G₀W₀'s levels": 50.2}, {"member": "Hf(NEt2)4", "BEB on Hartree–Fock's levels": 55.5}], "agreement": {"BEB on G₀W₀'s levels against BEB on Hartree–Fock's levels": {"on_each_member's_sign": {"agree": 3, "disagree": 0}, "on_each_pair's_order": {"agree": 3, "disagree": 0}, "mean_difference": 4.43, "mean_absolute_difference_as_percent_of_the_mean_size": 14.1, "mean_absolute_difference_in_changes_between_members_as_percent_of_their_mean_size": 20.7}}}, {"quantity": "the mean static electronic polarisability, in Å³", "methods_and_checks": ["ωB97M-V without its VV10 term, in PySCF, with all electrons in x2c-TZVPPall and diffuse functions. The polarisability is the electronic part alone, from the dipole in small static fields. The check that follows covers only the members that are marked as within it. On 16 measured polarisabilities (of hydrides, halides, three metallocenes and OsO4), ωB97M-V is off by a mean of 0.31 Å³ (3.6%), which passes the limit of 6% that was set beforehand, as do its trends."], "members": [{"member": "Hf(NEt2)", "ωB97M-V": 22.4}, {"member": "Hf(NEt2)2", "ωB97M-V": 29.4}, {"member": "Hf(NEt2)3", "ωB97M-V": 34.7}, {"member": "Hf(NEt2)4", "ωB97M-V": 40.8}]}]}